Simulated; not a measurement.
{"formula": "Cu(BF4)2", "space_group": "C2/m", "property": "magnetic ground state among collinear orders", "method": {"name": "r²SCAN+rVV10", "program": "dft", "known_error": "On insulators without a U in our tests, it told rightly whether a magnet has a net moment or is an antiferromagnet in 124 of 135, missed measured ordered moments by 0.4 μB on average, and gave an order to 9 of 22 that really have none. Its competing phases and elements may have used one too. Put on one zero, their energies agreed within 0.13 meV per atom in nine of ten, but about one magnetic run in fifty ended in another state."}, "notes": ["The moments are spins alone, and a site's is that within a sphere whose radius is about 0.4 of its atom's shortest bond.", "A label such as F3 counts that element's sites, in the structure's order.", "Without a U, the gap in r²SCAN+rVV10 of a compound with moments on an open d shell can be several times too narrow."], "caution": "Some of these results are doubtful; see the notes after them.", "values": {"magnetic_order": "ferromagnetic", "kind_of_order_is_decided_in_this_method": false, "net_moment_μB_per_formula_unit": 1.0, "magnetisation_T": 0.093, "site_moments_μB": {"Cu": 0.77, "F3": 0.05}}, "structure": {"cell": {"a": 9.03, "b": 5.743, "c": 4.866, "beta": 96.7}, "sites": [["Cu", "2a", 0, 0, 0], ["B", "4i", 0.2006, 0, 0.6739], ["F", "4i", 0.1612, 0, 0.3915], ["F", "4i", 0.3481, 0, 0.7485], ["F", "8j", 0.1262, 0.1934, 0.7966]], "relaxed_in": "r²SCAN+rVV10", "starting_structure": "a calculated one from the Alexandria database"}, "ground_state": {"method": "r²SCAN+rVV10", "program": "dft", "energy_above_hull_meV_per_atom": 42}, "notes_on_the_results": {"notes": ["The lowest orders that were compared lie within 1 meV per magnetic atom of each other, so in this method the crystal would order only below about 10 K, if at all, unless other pairs of spins couple more strongly.", "The crystal's relaxation moved far from the starting structure.", "The magnetic order is undecided, since the lowest states are too close to rank with confidence. One of them has opposed spins and no net moment, and the values are for another.", "This is the lowest state found from 11 collinear starts. With the full k-points, and relaxed only where that promised a gain, the best other state, in which the share of Cu–Cu pairs that are opposed is none at 4.87 Å and half at 5.35 Å, lies within 0.1 meV per Cu of it."]}}